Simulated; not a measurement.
{"formula": "K4Si23", "space_group": "Pm-3n", "property": "sound speeds, the Debye temperature, and rough estimates of the thermal conductivity", "method": {"name": "Christoffel's equation for sound, starting from the crystal as relaxed in rev-vdW-DF2", "program": "VASP 6.6.1", "run_in": "rev-vdW-DF2", "by_quantity": ["Debye temperature, longitudinal speed of sound, transverse speed of sound: rev-vdW-DF2, from the elastic constants"], "in_general": "The elastic constants, from strained cells in the ground state's own method, give the speeds and the Debye temperature. Cahill's model gives the conductivity of a glass, and Slack's formula a rough one for the crystal, with no scattering calculated and the anharmonicity guessed from Poisson's ratio. In our test on 51 measured crystals, with r²SCAN's elastic constants, Slack's was typically off by a factor of 2.6, either way. The ground state's own program gives the stresses. Our own scripts fit the elastic constants to them, and apply the published formulas."}, "values": {"longitudinal_sound_speed_of_a_polycrystal_in_km/s": 7.65, "shear_sound_speed_of_a_polycrystal_in_km/s": 4.59, "Debye_mean_of_the_sound_speeds_in_km/s": 5.08, "highest_sound_speed_in_any_direction_in_km/s": 7.82, "lowest_sound_speed_in_any_direction_in_km/s": 4.3, "acoustic_impedance_of_a_polycrystal_in_MRayl": 18.6, "Debye_temperature_from_the_elastic_constants_in_K": 554, "least_lattice_thermal_conductivity_at_300_K_by_Cahill's_model_in_W/(m_K)": 1.04, "lattice_thermal_conductivity_at_300_K_by_Slack's_formula_in_W/(m_K)": null}, "structure": {"cell": {"a": 10.305}, "sites": [["K", "2a", 0, 0, 0], ["K", "6c", 0.25, 0, 0.5], ["Si", "6d", 0.25, 0.5, 0], ["Si", "16i", 0.1848, 0.1848, 0.1848], ["Si", "24k", 0, 0.1181, 0.3069]], "relaxed_in": "rev-vdW-DF2", "starting_structure": "a calculated one from the Materials Project"}, "notes_on_the_results": {"notes": ["Sound, from the elastic constants by VASP's rev-vdW-DF2: in a polycrystal 7.65 km/s lengthwise and 4.59 in shear, from a bulk modulus of 74.1 GPa, a shear modulus of 51.4 GPa and a density of 2.43 g/cm³. Its acoustic impedance is 18.6 MRayl.", "The three waves' speeds in km/s are 7.42, 4.80 and 4.80 along a. Over all directions they range from 4.30 to 7.82.", "Debye temperature: 554 K, from a mean speed of 5.08 km/s, which is over the single crystal's directions and weights the slowest waves most.", "Cahill's model gives 1.04 W/(m K) at 300 K for the conductivity that its lattice would have as a glass, which is roughly the least that it could have.", "In rev-vdW-DF2 it is a metal, whose electrons carry and scatter heat, so Slack's estimate is left out."]}, "run_times": {"this_calculation": ["The learned potential PET-OMat, finite-difference Hessian to precondition DFT's relaxation, 2 runs (54 atoms): 14 s each on 4 vCPUs (Intel Xeon).", "VASP, rev-vdW-DF2 relaxation in a fixed cell for the elastic constants, 2 runs (54 atoms, 6×6×6 k-mesh): 75 min (5 steps) and 3.9 h (4 steps) on 32 vCPUs (Intel Xeon).", "Together these used 165 vCPU-hours."]}}